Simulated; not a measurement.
{"formula": "Sc2GaAs", "space_group": "Cmcm", "property": "optical response and colour of a metal", "method": {"name": "r²SCAN", "program": "dft", "known_error": "In our tests on 21 metals, its reflectance near 633 nm missed the measured one by 4 percentage points in the median, but by 19 to 28 in copper, TiN and AuAl₂, and in an earlier test by 38 in VN."}, "notes": ["The spectrum is that of independent particles, without local fields or spin–orbit coupling. The free electrons' damping isn't calculated, but taken as 0.1 eV. The transitions between bands are smeared by 0.1 eV, and their lifetimes, which would smooth peaks and dips, are left out.", "A reflectance is a flat surface's at normal incidence, and the colour is that of its mirror reflection in daylight. They and ε are means over polarisations. The film is free-standing and has that mean ε, and the sunlight is AM1.5G. The sphere is far smaller than the wavelength, and a value for a range is a mean over photon energy.", "The lowest plasmon is taken as the first energy at which ε₁ rises through zero with an ε₂ under 2, or under 5 if that zero is sharp. The strongest peak of energy loss can lie far higher. Over 8 eV ε₁ often grazes zero, so the plasmon can be many eV wide, and another zero could have counted. Its energy hasn't been tested against measurement."], "values": {"unscreened_plasma_energy_of_free_electrons_eV": 2.84, "least_unscreened_plasma_energy_over_polarisations_eV": 1.49, "polarisation_of_plasmon_and_onset": "along a", "lowest_plasmon_eV": 16.03, "interband_onset_eV": null, "reflectance_percent": {"450 nm": 43, "550 nm": 46, "633 nm": 47, "650 nm": 46}, "permittivity_at_633_nm": {"ε1": 7.1, "ε2": 18}, "interband_ε2": {"0.5 eV": 21, "0.75 eV": 9.4, "1 eV": 12, "1.25 eV": 13, "1.5 eV": 15, "2 eV": 18, "3 eV": 10, "5 eV": 9.0}, "colour_CIELAB": {"L*": 74, "a*": -1, "b*": 3, "C*": 3}, "sunlight_absorbed_by_an_opaque_piece_percent": 54, "daylight_through_a_10_nm_film_percent": 27, "width_of_hyperbolic_range_eV": 0.26, "absorption_of_a_small_sphere_in_water_um2_per_um3": {"400 to 700 nm": 15, "700 to 1350 nm": 5.7}, "mean_interband_ε2_from_800_to_2500_nm": 13}, "structure": {"cell": {"a": 3.957, "b": 21.218, "c": 3.883}, "sites": [["Sc", "4c", 0, 0.0641, 0.25], ["Sc", "4c", 0, 0.3153, 0.25], ["Ga", "4c", 0, 0.4612, 0.25], ["As", "4c", 0, 0.1879, 0.25]], "relaxed_in": "r²SCAN", "starting_structure": "a calculated one from the Alexandria database"}, "ground_state": {"method": "r²SCAN", "program": "dft", "energy_above_hull_meV_per_atom": 8, "magnetic_order": "none"}, "notes_on_the_results": {"notes": ["The free electrons' plasma energy is 2.84 eV (3.5 along a, 1.5 along b and 3.1 along c). The plasmon is given for light polarised along a, where the crystal conducts best. That polarisation's ε₁ first rises through zero at 1.11 eV, but with an ε₂ of 8.3 that is too damped to count as a plasmon. The lowest zero that is sharp, or has little loss, is the plasmon at 16.03 eV.", "Up to 8 eV, the mean ε₂ of the transitions between bands has a local peak of 18 at 1.8 eV. For light polarised along a, the ε₂ of the transitions between bands is already over 1 at 0.3 eV, the lowest energy that is looked at, so no onset is given. A clear window, in which it stays under 1 just above the plasmon, is looked for only where the plasmon lies under 5 eV.", "At 633 nm, by axis, ε is 7.7 + 12i along a, 6.4 + 28i along b and 7.3 + 16i along c. Depending on the polarisation, it reflects 40% along a, 56% along b and 44% along c, a contrast of 16 points.", "The absorption of a small sphere of it in water has no strong, clear peak between 0.5 and 5 eV, but rises to 53 μm² per μm³ by 5 eV. The sphere's plasmon needs ε₁ near −3.5 and a small ε₂.", "From 0.53 eV to 0.79 eV the crystal is hyperbolic: ε₁ is negative for one polarisation and positive for another, and in both larger in size than ε₂. The loss matters least at 0.64 eV, where ε is −28 + 21i along a, 17 + 7.9i along b and −6.7 + 18i along c. Its lower end is set by the negative ε₁, and just beyond it ε is −42 + 43i along a. Its upper end is set by the negative ε₁, and just beyond it ε is −12 + 12i along a."]}, "run_times": {"this_property": ["r²SCAN single point with independent-particle optics (8 atoms, 432 k-points, 68 empty bands, k·p interpolation between the k-points): 18 min on 4 vCPUs (Intel Xeon 6975P-C)."]}}